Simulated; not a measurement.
{"formula": "Sn3Te4", "space_group": "C2/m", "property": "relaxed structure and formation energy", "method": {"name": "r²SCAN+rVV10", "program": "dft", "known_error": "On layered crystals in our tests, it missed measured formation enthalpies by 0.08 eV per atom and volumes by 1.9% on average. Its competing phases and elements may have used one too. Put on one zero, their energies agreed within 0.13 meV per atom in nine of ten, but about one magnetic run in fifty ended in another state."}, "notes": ["The values with spin–orbit coupling rest on a further run, with no atom moved. All the others leave it out.", "The hull is built from a list of measured and predicted phases of these elements, in the same method. Most of those were relaxed by a learned potential and then loosely by DFT, which in a few left the potential's cell as it was.", "The states at the Fermi level are averaged over about 0.1 eV.", "A label such as Sn1 counts that element's sites, in the structure's order.", "The formation energy is relative to grey Sn and trigonal Te."], "values": {"formation_energy_eV_per_atom": -0.252, "energy_above_hull_meV_per_atom": 0, "cohesive_energy_eV_per_atom": 3.17, "band_gap_eV": 0.0, "states_at_fermi_level_per_eV_per_atom": 0.47, "unenhanced_sommerfeld_coefficient_mJ_per_K2_per_mol_of_atoms": 1.12, "density_g_per_cm3": 6.47, "volume_Å3_per_atom": 31.76, "magnetic_order": "none", "formation_energy_with_spin_orbit_eV_per_atom": -0.248, "band_gap_with_spin_orbit_eV": 0.0, "states_at_fermi_level_with_spin_orbit_per_eV_per_atom": 0.45, "dimensions_of_bonding": 2, "is_polar": false, "nearest_neighbours_Å": {"Sn–Te": 2.96}, "neighbours": {"Sn1": "6 Te at 3.07 Å [SnTe₆ octahedron]", "Sn2": "6 Te (3 at 2.96, 2 at 3.21 and 1 at 3.23 Å) [SnTe₆ octahedron, angles 83 to 93°]", "Te1": "3 Sn at 2.96 Å", "Te2": "6 Sn (3 at 3.07, 2 at 3.21 and 1 at 3.23 Å)"}, "lowest_mixture_of_other_formulas": [{"formula": "Sn5Te7", "space_group": "P-3m1", "share_of_atoms": 0.571, "formation_energy_eV_per_atom": -0.244, "structure_is_by_analogy": true}, {"formula": "Sn4Te5", "space_group": "P-3m1", "share_of_atoms": 0.429, "formation_energy_eV_per_atom": -0.26, "structure_is_by_analogy": true}], "energy_above_that_mixture_meV_per_atom": -1}, "structure": {"cell": {"a": 7.405, "b": 4.283, "c": 14.256, "beta": 100.46}, "sites": [["Sn", "2a", 0, 0, 0], ["Sn", "4i", 0.4266, 0, 0.2773], ["Te", "4i", 0.1337, 0, 0.3933], ["Te", "4i", 0.2891, 0, 0.8701]], "relaxed_in": "r²SCAN+rVV10", "before_relaxation": {"source": "a calculated one from the Alexandria database", "space_group": "C2/m", "cell": {"a": 7.643, "b": 4.398, "c": 13.746, "beta": 96.03}, "sites": [["Sn", "2a", 0, 0, 0], ["Sn", "4i", 0.4213, 0, 0.283], ["Te", "4i", 0.1112, 0, 0.4024], ["Te", "4i", 0.2994, 0, 0.8673]]}}, "notes_on_the_results": {"notes": ["DFT reaches this structure both by itself and after a learned potential has taken the relaxation's first steps. No distortion of lower symmetry was looked for, except any that an order of spins or orbitals brings, so the crystal may be unstable against one.", "Through its 6 Te, Sn1 shares edges with 12 Sn, and corners with 6 Sn (Sn–Te–Sn 176 to 177°). Through its 6 Te, Sn2 shares edges with 9 Sn, and corners with 3 Sn (Sn–Te–Sn 176 to 177°).", "The strongest bonds, judged by their lengths, form layers, and the shortest contact between those is Te–Te at 3.86 Å.", "Another structure of this formula, one from Alexandria in space group R-3m, lies 1 meV per atom above the crystal, which counts as a tie, and has nearly the same volume.", "No moments survive from a start with parallel spins."]}, "run_times": {"relaxation_and_ground_state": ["The learned potential PET-MAD, first guess at the structure, which DFT may not use (7 atoms): 11 s on 4 vCPUs (AMD EPYC).", "r²SCAN+rVV10 single point, 3 runs (7 atoms): from 10 s (160 k-points, light settings) to 14 s (48 k-points, spin-polarised) on 4 vCPUs (AMD EPYC), summing to 36 s.", "r²SCAN+rVV10 single point (7 atoms, 160 k-points, spin-polarised, light settings): 8 s on 16 vCPUs (AMD EPYC).", "r²SCAN+rVV10 relaxation, 5 runs (7 atoms): from 11 s (72 k-points, 7 steps) to 32 s (432 k-points, 10 steps) on 16 vCPUs (AMD EPYC), summing to 1.7 min.", "r²SCAN+rVV10 single point with band energies (7 atoms, 225 k-points, bands at 274 k-points): 15 s on 16 vCPUs (AMD EPYC).", "r²SCAN+rVV10 single point with density of states (7 atoms, 98 k-points, 784-point k-mesh for the density of states): 12 s on 16 vCPUs (AMD EPYC).", "r²SCAN+rVV10+SOC single point with density of states (7 atoms, 98 k-points, 784-point k-mesh for the density of states): 26 s on 16 vCPUs (AMD EPYC).", "Together these used 47 vCPU-minutes."]}}